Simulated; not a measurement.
{"formula": "Y3IrAu2Zn3", "space_group": "P-62m", "property": "Mössbauer parameters", "of": {"nucleus": "197Au"}, "method": {"name": "r²SCAN", "program": "dft", "known_error": "Those of linear gold(I) were 11 to 38% too small, and those of square-planar gold(III) up to 1.9 mm/s off, most of all where the measured one is near zero."}, "notes": ["Spin–orbit coupling is left out, which can move the gradients at and beside Ir and Au. In our tests it moved some heavy elements' by next to nothing, and Bi's in Bi₂Se₃ by over half.", "The line was fitted to shifts from −1.47 to +2.45 mm/s, so one outside that range may be further off."], "values": {"sites": {"Au": {"isomer_shift_mm_per_s": null, "quadrupole_splitting_mm_per_s": 0.88, "Vzz_1e21_V_per_m2": 8.26, "asymmetry": 0, "Vzz_axis": "along c"}}}, "structure": {"cell": {"a": 7.19, "c": 4.061}, "sites": [["Y", "3f", 0.3971, 0, 0], ["Ir", "1a", 0, 0, 0], ["Au", "2d", "1/3", "2/3", 0.5], ["Zn", "3g", 0.7675, 0, 0.5]], "relaxed_in": "r²SCAN", "starting_structure": "a calculated one from the Open Quantum Materials Database"}, "ground_state": {"method": "r²SCAN", "program": "dft", "energy_above_hull_meV_per_atom": 22, "magnetic_order": "none"}, "notes_on_the_results": {"notes": ["The parameters are for atoms at rest. Velocities are for the γ ray of 77.3 keV. The splitting has the sign of eQVzz, for the ground level's tabulated quadrupole moment Q of +547 mb (Stone, IAEA, INDC(NDS)-0833, 2021).", "At Au the isomer shift comes out as +6.84 mm/s.", "By Löwdin's projections in the DFT code, Au's d orbitals hold 9.61 electrons, and dxy + dx²−y² − (dxz + dyz)/2 − dz² is +0.03, with z along the axis of Vzz. These counts move charge from anions to cations, so they compare only between sites with like neighbours, and to about 0.03 electron. A positive imbalance makes Vzz more positive, but uneven p orbitals, which aren't counted, often outweigh it.", "The isomer shift is against a source in Pt, from the density at the nucleus by a straight line that is fitted to the measured shifts of 12 sites. It misses those by nearly a fifth of their range, so the shift isn't given as a value."]}, "run_times": {"this_property": ["r²SCAN single point with electric field gradients (9 atoms, 2,880 k-points): 2.0 min on 4 vCPUs (Intel Xeon).", "r²SCAN single point with electric field gradients on a coarser k-mesh as a check (9 atoms, 1,296 k-points): 75 s on 4 vCPUs (Intel Xeon).", "r²SCAN single point (9 atoms, 588 k-points): 35 s on 4 vCPUs (AMD EPYC).", "Together these used 15 vCPU-minutes."]}}